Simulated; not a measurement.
{"formula": "La2(HPO3)3·2H2O", "space_group": "P-1", "property": "band gap", "method": {"name": "HSE06, without phonons or spin–orbit coupling, but for the values that name the coupling", "program": "dft"}, "notes": ["Coordinates of k are in the reciprocal axes of the conventional cell."], "values": {"band_gap_eV": 7.45, "gap_type": "indirect", "valence_top_at": "zone-boundary point k = (0, 0, 0.5)", "conduction_bottom_at": "zone-boundary point k = (0.5, 0, 0.5)", "least_direct_gap_eV": 7.5, "least_direct_gap_at": "zone-boundary point k = (0.5, 0, 0.5)", "band_gap_with_spin_orbit_eV": 7.41}, "structure": {"cell": {"a": 8.2, "b": 8.379, "c": 9.477, "alpha": 62.4, "beta": 68.06, "gamma": 75.33}, "sites": [["La", "2i", 0.0978, 0.0704, 0.1384], ["La", "2i", 0.3098, 0.7227, 0.5094], ["H", "2i", -0.026, 0.4762, 0.8701], ["H", "2i", 0.0671, 0.3905, 0.6113], ["H", "2i", 0.2608, 0.3277, 0.6034], ["H", "2i", 0.1714, 0.6117, 0.964], ["H", "2i", 0.2423, 0.3417, 0.3397], ["H", "2i", 0.4246, 0.5806, 0.1072], ["H", "2i", 0.4587, 0.8757, 0.8391], ["P", "2i", 0.1238, 0.2159, 0.3949], ["P", "2i", 0.3302, 0.9727, 0.7583], ["P", "2i", 0.5069, 0.3259, 0.8399], ["O", "2i", -0.0089, 0.8112, 0.4279], ["O", "2i", -0.0042, 0.7051, 0.7204], ["O", "2i", 0.0646, 0.6402, 0.0406], ["O", "2i", 0.1737, 0.4348, 0.5946], ["O", "2i", 0.1669, 0.0238, 0.884], ["O", "2i", 0.2273, 0.0472, 0.372], ["O", "2i", 0.2722, 0.8461, 0.7142], ["O", "2i", 0.3355, 0.2609, 0.9726], ["O", "2i", 0.3493, 0.8226, 0.1909], ["O", "2i", 0.4087, 0.1412, 0.6109], ["O", "2i", 0.4817, 0.4597, 0.6694]], "relaxed_in": "r²SCAN", "starting_structure": "a calculated one from the Materials Project"}, "ground_state": {"method": "r²SCAN", "program": "dft", "energy_above_hull_meV_per_atom": 31, "band_gap_eV": 5.53, "magnetic_order": "none"}, "notes_on_the_results": {"notes": ["The gap with spin–orbit coupling is HSE06's, less the 0.04 eV that the coupling takes from the gap in r²SCAN on this structure."], "on_the_method": {"known_error": "In our tests on 19 crystals other than halides to which it gave over 6 eV, HSE06 missed the measured gap, mostly an edge of absorption, by 0.65 eV on average, and was usually too narrow."}}, "run_times": {"this_property": ["HSE06 single point with band energies (46 atoms, 12 k-points, bands at 4 k-points): 30 s on 16 vCPUs (AMD EPYC).", "r²SCAN+SOC single point with band energies (46 atoms, 3×3×3 k-mesh, with a search for the band edges over many further k-points): 42 s on 16 vCPUs (AMD EPYC).", "Together these used 19 vCPU-minutes.", "Of these, the runs added for a study of the band edges with spin–orbit coupling (methods run: r²SCAN+SOC) used 11 vCPU-minutes.", "A calculation may also rest on runs that weren't added for it."]}}